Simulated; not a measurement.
{"formula": "SmMo6Se8", "space_group": "R-3", "property": "plasma frequency and Fermi velocity", "method": {"name": "r²SCAN", "program": "Our DFT code and BoltzTraP2 26.3.1", "known_error": "In our tests on 28 metals, its plasma frequencies missed the measured ones by 13% in the median and were mostly too high, most of all in the magnets Fe and FeSn, at 1.7 and 2.6 times the measured."}, "notes": ["BoltzTraP2 interpolated the bands from 342 irreducible k-points. The sums over the Fermi surface are at 300 K, without spin–orbit coupling. The plasma frequency is Drude's, unscreened. All electrons are taken to have one mean free path λ, which isn't calculated. Correlations that make electrons heavier are left out.", "The remaining notes are on the crystal's structure and ground state.", "Sm is calculated as trivalent, with its 4f electrons held in the core, so their moment and levels are left out. Its PAW file is pslibrary's, regenerated with an added f projector that was set by agreement with VASP."], "values": {"plasma_frequency_eV": 1.22, "rms_fermi_velocity_1e5_m_per_s": 1.45, "resistivity_times_mean_free_path_1e-16_ohm_m2": 52.0, "lowest_plasma_frequency_eV": 0.86, "highest_plasma_frequency_eV": 1.72, "resistivity_times_mean_free_path_along_best_axis_1e-16_ohm_m2": 26.5, "resistivity_times_mean_free_path_along_worst_axis_1e-16_ohm_m2": 100}, "structure": {"cell": {"a": 9.526, "c": 11.923}, "sites": [["Sm", "3a", 0, 0, 0], ["Mo", "18f", 0.0163, 0.1687, 0.4072], ["Se", "6c", 0, 0, 0.2396], ["Se", "18f", 0.0037, 0.6278, 0.7489]], "relaxed_in": "r²SCAN", "starting_structure": "a calculated one from the Materials Project"}, "ground_state": {"method": "r²SCAN", "program": "our DFT code", "energy_above_hull_meV_per_atom": 1, "magnetic_order_without_4f_moments": "none"}, "notes_on_the_results": {"notes": ["The plasma frequency is 0.86 eV in the ab plane and 1.72 along c, with a root mean square of 1.22. On their own k-mesh, these sums have 0.56 states per eV and atom at the Fermi level.", "The resistivity times λ is 100 × 10⁻¹⁶ Ω m² in the ab plane and 26.5 along c, with a harmonic mean of 52.0.", "The remaining notes are on the crystal's structure and ground state.", "The ground state's Fermi level lies about 0.2 eV below a gap of about 0.9 eV, with 1 hole between them for every 15 atoms."]}, "run_times": {"this_property": ["Our DFT code, r²SCAN single point with band energies, 5 runs (15 atoms, 128 k-points): from 15 s (bands at 46 k-points) to 38 s (bands at 342 k-points) on 16 vCPUs, summing to 2.1 min.", "BoltzTraP2, band interpolation and Boltzmann transport, 3 runs (15 atoms): from 2 s (2 bands, 46 irreducible k-points) to 3 s (3 bands, 342 irreducible k-points) on 4 vCPUs (AMD EPYC), summing to 7 s.", "Together these used 34 vCPU-minutes."]}}